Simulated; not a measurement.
{"formula": "Fe3ZnGe", "space_group": "R-3m", "property": "magnetic moments under pressure", "method": {"name": "r²SCAN, from cells of slightly less and more volume with the shape and atoms relaxed, at 0 K", "program": "dft", "known_error": "In our tests of r²SCAN on three strongly magnetic metals, the net moment's fall with pressure was within 12% of the measured one in two of them, but three times too small in YFe₂, and in 29 crystals whose d ln m/d ln V was 1 or more, another meta-GGA found no magnetic order in half, and typically differed by a factor of two in the rest."}, "notes": ["The remaining notes are on the crystal's structure and ground state.", "r²SCAN puts the magnetic metals Cr, Fe and Co too low in energy beside many of their compounds, so one that has been made can seem unstable, most of all where that element is among its competing phases.", "r²SCAN can give a metal moments that are too large, or that the real one lacks, and can choose the wrong order."], "caution": "Some of these results are doubtful; see the notes after them.", "values": {"log_moment_slope_with_log_volume": 0.65, "hydrostatic_bulk_modulus_GPa": 121}, "structure": {"cell": {"a": 5.074, "c": 18.356}, "sites": [["Fe", "18h", 0.167, 0.833, 0.2229], ["Zn", "6c", 0, 0, 0.1026], ["Ge", "6c", 0, 0, 0.3322]], "relaxed_in": "r²SCAN", "starting_structure": "a calculated one from the Alexandria database"}, "ground_state": {"method": "r²SCAN", "program": "dft", "energy_above_hull_meV_per_atom": 144, "magnetic_order": "antiferromagnetic"}, "notes_on_the_results": {"notes": ["With 2% less and more volume (steps of 0.02 in ln V), and the shape and atoms relaxed, in the same magnetic order, the pressure changes by +2.54 and −2.28 GPa, which is a bulk modulus of 121 GPa. Each 1% of volume changes a by 0.29% and c by 0.42%.", "The integral of the spin density's size, which is 1.69 μB per atom, changes by −1.29% when squeezed and by +1.29% when stretched, so d ln m/d ln V is 0.65.", "Its elastic constants didn't settle whether the structure is mechanically stable, and these results are for it with its symmetry kept."]}, "run_times": {"this_property": ["r²SCAN relaxation in a fixed cell, 7 runs (20 atoms, 432 k-points, spin-polarised): from 46 s to 82 s (both of those: 3 steps) on 16 vCPUs (Intel Xeon), summing to 7.7 min."]}}